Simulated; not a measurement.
{"formula": "Tm2Ni2Al", "space_group": "Immm", "property": "optical response and colour of a metal", "method": {"name": "r²SCAN", "program": "our DFT code", "known_error": "In our tests on 21 metals, its reflectance near 633 nm missed the measured one by 4 percentage points in the median, but by 19 to 28 in copper, TiN and AuAl₂, and in an earlier test by 38 in VN."}, "notes": ["The spectrum is that of independent particles, without local fields or spin–orbit coupling. The free electrons' damping isn't calculated, but taken as 0.1 eV. The transitions between bands are smeared by 0.1 eV, and their lifetimes, which would smooth peaks and dips, are left out.", "A reflectance is a flat surface's at normal incidence, and the colour is that of its mirror reflection in daylight. They and ε are means over polarisations. The film is free-standing and has that mean ε, and the sunlight is AM1.5G. The sphere is far smaller than the wavelength, and a value for a range is a mean over photon energy.", "The 4f electrons of Tm are held in the core, so every transition from or to them is missing.", "The lowest plasmon is taken as the first energy at which ε₁ rises through zero with an ε₂ under 2, or under 5 if that zero is sharp. The strongest peak of energy loss can lie far higher. Over 8 eV ε₁ often grazes zero, so the plasmon can be many eV wide, and another zero could have counted. Its energy hasn't been tested against measurement.", "The remaining notes are on the crystal's structure and ground state.", "Tm is calculated as trivalent, with its 4f electrons held in the core, so their moment and levels are left out. Its PAW file is pslibrary's, regenerated with an added f projector that was set by agreement with VASP."], "values": {"unscreened_plasma_energy_of_free_electrons_eV": 4.19, "least_unscreened_plasma_energy_over_polarisations_eV": 2.8, "polarisation_of_plasmon_and_onset": "along a", "lowest_plasmon_eV": 14.83, "interband_onset_eV": null, "reflectance_percent": {"450 nm": 51, "550 nm": 53, "633 nm": 57, "650 nm": 57}, "permittivity_at_633_nm": {"ε1": -2.8, "ε2": 18}, "interband_ε2": {"0.5 eV": 70, "0.75 eV": 45, "1 eV": 33, "1.25 eV": 26, "1.5 eV": 21, "2 eV": 18, "3 eV": 12, "5 eV": 5.9}, "plasmonic_quality_−ε1/ε2_at_633_nm": 0.15, "colour_CIELAB": {"L*": 79, "a*": 1, "b*": 3, "C*": 3}, "sunlight_absorbed_by_an_opaque_piece_percent": 39, "daylight_through_a_10_nm_film_percent": 27, "width_of_hyperbolic_range_eV": 0.0, "absorption_of_a_small_sphere_in_water_um2_per_um3": {"400 to 700 nm": 19, "700 to 1350 nm": 5.5}, "mean_interband_ε2_from_800_to_2500_nm": 36}, "structure": {"cell": {"a": 4.124, "b": 5.306, "c": 8.128}, "sites": [["Tm", "4i", 0, 0, 0.2976], ["Ni", "4g", 0, 0.267, 0], ["Al", "2b", 0, 0.5, 0.5]], "relaxed_in": "r²SCAN", "starting_structure": "a calculated one from the Materials Project"}, "ground_state": {"method": "r²SCAN", "program": "our DFT code", "energy_above_hull_meV_per_atom": 0, "magnetic_order_without_4f_moments": "none"}, "notes_on_the_results": {"notes": ["The free electrons' plasma energy is 4.19 eV (5.4 along a, 2.8 along b and 4.0 along c). The plasmon is given for light polarised along a, where the crystal conducts best. That polarisation's ε₁ first rises through zero at 3.63 eV, but with an ε₂ of 7.6 that is too damped to count as a plasmon. The lowest zero that is sharp, or has little loss, is the plasmon at 14.83 eV.", "For light polarised along a, the ε₂ of the transitions between bands is already over 1 at 0.3 eV, the lowest energy that is looked at, so no onset is given. A clear window, in which it stays under 1 just above the plasmon, is looked for only where the plasmon lies under 5 eV.", "At 633 nm, depending on the polarisation, it reflects 59% along a, 60% along b and 52% along c, a contrast of 8 points.", "The absorption of a small sphere of it in water has no strong, clear peak between 0.5 and 5 eV, but rises to 86 μm² per μm³ by 5 eV. The sphere's plasmon needs ε₁ near −3.5 and a small ε₂.", "From 1.04 eV to 1.93 eV, ε₁ is negative for one polarisation and positive for another, and that is the widest of several such stretches. But to count as hyperbolic it has to be larger in size than ε₂ in both, and no such range is 0.05 eV wide. Within that stretch it comes nearest at 1.25 eV, where ε is −21 + 22i along a, 3.9 + 32i along b and −13 + 28i along c."]}, "run_times": {"this_property": ["Our DFT code, r²SCAN single point with independent-particle optics (5 atoms, 768 k-points, 47 empty bands): 5.6 min on 4 vCPUs (AMD EPYC)."]}}